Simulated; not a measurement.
{"formula": "Rb2Sc3F11", "space_group": "P2_1/m", "property": "electric field gradients and quadrupole couplings", "method": {"name": "r²SCAN", "program": "dft", "known_error": "In our tests on 74 crystals, 83 quadrupole couplings of various elements lay typically 10% from the measured ones, and within 25% four times in five, though small ones can be far off."}, "notes": ["The gradients are for atoms at rest. Vzz is the tensor's principal value of largest size. A coupling is the size of eQVzz/h, for the isotope's tabulated quadrupole moment Q (Stone, IAEA, INDC(NDS)-0833, 2021). A site's number counts its element's sites in the structure's order.", "The remaining notes are on the crystal's structure and ground state.", "The gap of a halide in r²SCAN is typically 25 to 35% too narrow, by our tests."], "structure": {"cell": {"a": 6.538, "b": 8.014, "c": 9.816, "beta": 108.62}, "sites": [["Rb", "2e", 0.3889, 0.25, 0.8157], ["Rb", "2e", 0.5769, 0.25, 0.2026], ["Sc", "2a", 0, 0, 0], ["Sc", "4f", 0.2194, 0.5018, 0.4368], ["F", "2e", 0.0842, 0.25, 0.0233], ["F", "2e", 0.2154, 0.25, 0.4178], ["F", "2e", 0.7643, 0.25, 0.5284], ["F", "4f", 0.1155, 0.5303, 0.2168], ["F", "4f", 0.1171, 0.0121, 0.62], ["F", "4f", 0.2891, 0.5449, 0.9875], ["F", "4f", 0.4976, 0.018, 0.6195]], "relaxed_in": "r²SCAN", "starting_structure": "a guess, made by putting other elements into another crystal's structure, and relaxing or resizing it with learned potentials"}, "values": {"sites": {"Rb1": {"Vzz_1e21_V_per_m2": 3.34, "asymmetry": 0.41, "isotope": "87Rb", "quadrupole_coupling_size_MHz": 10.8, "highest_NQR_line_MHz": 5.54}, "Rb2": {"Vzz_1e21_V_per_m2": 3.73, "asymmetry": 0.04, "isotope": "87Rb", "quadrupole_coupling_size_MHz": 12.0, "highest_NQR_line_MHz": 6.02}, "Sc1": {"Vzz_1e21_V_per_m2": -5.07, "asymmetry": 0.4, "Vzz_axis": "towards a neighbouring F", "isotope": "45Sc", "quadrupole_coupling_size_MHz": 27.0, "highest_NQR_line_MHz": 5.69}, "Sc2": {"Vzz_1e21_V_per_m2": 0.6, "asymmetry": 0.39, "Vzz_axis": "at 30° to its shortest bond (to F)", "isotope": "45Sc", "quadrupole_coupling_size_MHz": 3.22, "highest_NQR_line_MHz": 0.679}, "F1": {"Vzz_1e21_V_per_m2": 4.79, "asymmetry": 0.13}, "F2": {"Vzz_1e21_V_per_m2": 5.12, "asymmetry": 0.12}, "F3": {"Vzz_1e21_V_per_m2": 5.2, "asymmetry": 0.22}, "F4": {"Vzz_1e21_V_per_m2": 6.2, "asymmetry": 0.59}, "F5": {"Vzz_1e21_V_per_m2": 3.1, "asymmetry": 0.22}, "F6": {"Vzz_1e21_V_per_m2": 1.21, "asymmetry": 0.27}, "F7": {"Vzz_1e21_V_per_m2": 3.11, "asymmetry": 0.14}}}, "ground_state": {"method": "r²SCAN", "program": "dft", "energy_above_hull_meV_per_atom": 5, "magnetic_order": "none"}, "run_times": {"this_property": ["r²SCAN single point with electric field gradients (32 atoms, 72 k-points): 12 s on 16 vCPUs (Intel Xeon)."]}}